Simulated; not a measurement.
{"formula": "ThSiTe", "space_group": "I4/mmm", "property": "plasma frequency and Fermi velocity", "method": {"name": "r²SCAN+rVV10", "program": "The DFT code and BoltzTraP2 26.3.1", "known_error": "In our tests on 28 metals, its plasma frequencies missed the measured ones by 13% in the median and were mostly too high, most of all in the magnets Fe and FeSn, at 1.7 and 2.6 times the measured."}, "notes": ["BoltzTraP2 interpolated the bands from 14850 irreducible k-points. The sums over the Fermi surface are at 300 K, without spin–orbit coupling. The plasma frequency is Drude's, unscreened. All electrons are taken to have one mean free path λ, which isn't calculated. Correlations that make electrons heavier are left out.", "The remaining notes are on the crystal's structure and ground state.", "A real form can lie above another if it is made at high pressure or temperature. DFT can also misrank two forms, as r²SCAN puts rutile above anatase, and hcp Co above bcc."], "caution": "The crystal's structure or ground state is in some doubt; see the notes after the results.", "structure": {"cell": {"a": 4.155, "c": 18.462}, "sites": [["Th", "4e", 0, 0, 0.1206], ["Si", "4c", 0, 0.5, 0], ["Te", "4e", 0, 0, 0.3109]], "relaxed_in": "r²SCAN+rVV10", "starting_structure": "a calculated one from the Materials Project"}, "values": {"plasma_frequency_eV": 3.11, "rms_fermi_velocity_1e5_m_per_s": 6.76, "resistivity_times_mean_free_path_1e-16_ohm_m2": 37.1, "lowest_plasma_frequency_eV": 1.67, "highest_plasma_frequency_eV": 3.63, "resistivity_times_mean_free_path_along_best_axis_1e-16_ohm_m2": 27.6, "resistivity_times_mean_free_path_along_worst_axis_1e-16_ohm_m2": 120}, "ground_state": {"method": "r²SCAN+rVV10", "program": "dft", "energy_above_hull_meV_per_atom": 30, "magnetic_order": "none"}, "notes_on_the_results": {"notes": ["The plasma frequency is 3.63 eV in the ab plane and 1.67 along c, with a root mean square of 3.11. On their own k-mesh, these sums have 0.22 states per eV and atom at the Fermi level.", "The resistivity times λ is 27.6 × 10⁻¹⁶ Ω m² in the ab plane and 120 along c, with a harmonic mean of 37.1.", "The remaining notes are on the crystal's structure and ground state.", "The crystal lies 30 meV per atom above another structure of this formula, one from our own calculations in space group Imm2."]}, "run_times": {"this_property": ["r²SCAN+rVV10 single point with band energies (6 atoms, 400 k-points, bands at 60 k-points): 17 s on 4 vCPUs (AMD EPYC).", "r²SCAN+rVV10 single point with band energies, 19 runs (6 atoms, 400 k-points): from 7 s (bands at 157 k-points) to 41 s (bands at 2,475 k-points) on 16 vCPUs (AMD EPYC), summing to 7.0 min.", "BoltzTraP2, band interpolation and Boltzmann transport, 5 runs (6 atoms): from 3 s (3 bands, 60 irreducible k-points) to 34 s (4 bands, 2,208 irreducible k-points) on 4 vCPUs (AMD EPYC), summing to 59 s.", "BoltzTraP2, band interpolation and Boltzmann transport, 2 runs (6 atoms, 4 bands): 7.2 min (6,664 irreducible k-points) and 21 min (14,850 irreducible k-points) on 32 vCPUs.", "Together these used 17 vCPU-hours."]}}